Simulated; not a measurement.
{"formula": "AgCrHfS4", "space_group": "Imma", "property": "effective masses", "method": {"name": "r²SCAN without spin–orbit coupling or phonons, as the bare bands' conductivity masses, averaged over each edge's carriers at 300 K", "program": "The DFT code and BoltzTraP2 26.3.1", "known_error": "We have no test on magnets, whose masses depend strongly on the functional."}, "notes": ["A carrier's mass is the harmonic mean over directions.", "The distance to the next band is the least at one k-point, among the states within 0.1 eV of the edge.", "The moments are held in their order, which a real crystal may have lost at 300 K. Another order, even of nearly the same energy, can halve or double a heavy mass.", "The remaining notes are on the crystal's structure and ground state.", "r²SCAN can choose the wrong magnetic order, or give one to a crystal that really has none."], "caution": "The crystal's structure or ground state is in some doubt; see the notes after the results.", "values": {"electron_mass_mₑ": 0.6, "electron_masses_by_direction_mₑ": {"along b": 0.36, "along a": 0.62, "along c": 1.6}, "electron_density_of_states_mass_mₑ": 0.64, "effective_density_of_conduction_states_at_300_K_per_cm3": 1.3e+19, "distance_to_the_next_conduction_band_of_its_spin_eV": 0.02, "hole_mass_mₑ": 0.93, "hole_masses_by_direction_mₑ": {"along b": 0.83, "along c": 0.96, "along a": 1.0}, "hole_density_of_states_mass_mₑ": 1.3, "effective_density_of_valence_states_at_300_K_per_cm3": 3.8e+19, "distance_to_the_next_valence_band_of_its_spin_eV": 0.0}, "structure": {"cell": {"a": 7.363, "b": 7.47, "c": 10.381}, "sites": [["Ag", "4e", 0, 0.25, 0.6371], ["Cr", "4c", 0.25, 0.25, 0.25], ["Hf", "4a", 0, 0, 0], ["S", "8h", 0, 0.0348, 0.2436], ["S", "8i", 0.2352, 0.25, 0.0132]], "relaxed_in": "r²SCAN", "starting_structure": "a calculated one from the Materials Project"}, "ground_state": {"method": "r²SCAN", "program": "dft", "energy_above_hull_meV_per_atom": 3, "magnetic_order": "antiferromagnetic"}, "notes_on_the_results": {"notes": ["The magnetic cell is twice as large as the crystal's primitive cell. That folds the bands, so the next band can be the same one, brought from another wavevector.", "The remaining notes are on the crystal's structure and ground state.", "Learned potentials relaxed some other structures of this formula and put them higher, and DFT didn't calculate them, so one may still be lower.", "Without a U, the gap in r²SCAN of a compound with moments on an open d shell can be several times too narrow."]}, "run_times": {"this_property": ["r²SCAN single point with band energies, 8 runs (28 atoms, 64 k-points, spin-polarised): from 42 s (bands at 26 k-points) to 2.7 min (bands at 160 k-points) on 16 vCPUs (AMD EPYC), summing to 17 min.", "BoltzTraP2, band interpolation and Boltzmann transport (28 atoms, 16 bands, 636 irreducible k-points): 10 s on 4 vCPUs (AMD EPYC).", "Together these used 4.4 vCPU-hours."]}}